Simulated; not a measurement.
{"material": "amorphous Zr₄₅Si₂₉Ti₂₀Mo₆", "nominal_atomic_percent": {"Mo": 6.0, "Si": 29.0, "Ti": 20.0, "Zr": 45.0}, "how_its_cells_were_made": "The learned potential PET-MAD-S 1.6 cooled 6 melts of about 100 atoms (starting temperature 2400 to 2600 K) at 27 to 28 K/ps, with its pressure corrected to DFT's, to 45% of their starting temperature, and then to 300 K in a few ps. VASP, in r²SCAN at one k-point, without spin, then relaxed each glass's atoms and volume at 0 K. So fast a quench leaves more disorder than a real glass has, and the composition may really crystallise or unmix.", "cell": "Number 2 of 6. One cell's values scatter about the glass's.", "atoms_in_the_cell": {"Mo": 6, "Si": 29, "Ti": 20, "Zr": 45}, "structure": {"method": "A learned potential's quench, relaxed in r²SCAN by VASP.", "cubic_cell_side_angstrom": 12.344, "positions_angstrom": {"Mo": [[7.78, 10.26, 6.43], [4.48, 7.6, 4.57], [7.21, 7.98, 6.78], [4.49, 10.73, 0.92], [4.98, 1.05, 9.91], [4.13, 0.54, 2.56]], "Si": [[11.81, 9.98, 7.1], [3.48, 2.83, 4.27], [6.43, 3.78, 1.81], [8.72, 11.97, 8.39], [5.32, 8.22, 8.88], [9.1, 1.61, 0.16], [10.42, 5.81, 0.94], [8.21, 6.53, 4.6], [6.64, 3.55, 6.12], [8.96, 4.14, 9.43], [1.46, 9.67, 10.69], [2.86, 7.29, 6.6], [8.89, 10.31, 3.79], [0.51, 6.02, 9.65], [1.04, 3.01, 0.47], [9.81, 10.54, 1.19], [7.39, 7.96, 1.35], [1.43, 12.19, 10.62], [11.85, 1.61, 7.58], [0.46, 3.81, 3.77], [8.14, 1.36, 5.07], [4.29, 11.84, 7.98], [0.26, 4.7, 5.94], [2.03, 11.26, 3.52], [3.61, 3.15, 9.64], [3.45, 6.09, 2.02], [6.21, 11.55, 11.35], [11.39, 0.67, 3.32], [12.32, 7.73, 4.06]], "Ti": [[9.33, 9.43, 8.49], [2.23, 0.93, 8.31], [4.31, 10.09, 3.7], [6.64, 10.51, 8.97], [11.63, 10.18, 11.89], [5.49, 5.13, 3.84], [5.85, 2.13, 3.93], [6.9, 8.61, 4.1], [11.6, 4.46, 11.39], [1.54, 2.55, 6.04], [11.81, 8.78, 9.48], [5.01, 8.18, 2.01], [5.28, 3.32, 11.67], [3.11, 1.43, 11.98], [3.8, 3.44, 1.76], [10.34, 2.08, 10.31], [4.21, 2.85, 6.82], [4.62, 5.81, 9.89], [8.11, 5.82, 2.16], [1.81, 10.5, 8.12]], "Zr": [[10.06, 8.52, 5.51], [6.5, 11.71, 4.18], [1.44, 1.54, 2.81], [10.87, 2.51, 5.12], [10.75, 5.56, 4.15], [0.46, 12.21, 5.72], [0.12, 7.51, 12.02], [9.93, 11.82, 5.89], [6.3, 1.21, 0.9], [6.13, 8.78, 11.41], [5.68, 5.9, 0.31], [9.0, 11.36, 11.15], [10.24, 6.64, 9.21], [8.27, 3.72, 3.87], [2.03, 8.51, 2.47], [0.88, 2.55, 10.03], [6.44, 0.75, 7.11], [4.77, 9.59, 6.62], [1.72, 9.32, 5.39], [3.24, 8.01, 12.19], [8.72, 5.34, 6.92], [7.36, 6.57, 9.62], [7.1, 10.55, 1.51], [11.73, 0.59, 0.28], [0.1, 7.14, 7.0], [5.25, 6.07, 6.94], [9.01, 2.27, 7.46], [3.87, 10.7, 10.32], [10.83, 3.17, 1.85], [9.3, 8.03, 11.77], [2.5, 4.95, 11.54], [3.49, 0.25, 5.44], [6.29, 3.68, 8.81], [11.4, 4.15, 8.18], [2.36, 5.61, 4.53], [2.62, 7.75, 9.22], [8.37, 4.21, 12.05], [8.95, 0.55, 2.59], [2.32, 4.83, 7.87], [11.82, 10.46, 2.94], [1.95, 11.1, 0.75], [9.96, 8.07, 2.45], [7.56, 1.46, 10.17], [0.71, 5.55, 1.77], [11.48, 11.81, 9.12]]}}, "density": {"method": "The volume that VASP's r²SCAN gave after the learned potential's quench.", "known_error": "Against 31 measured amorphous metals it was 3% high on average, and its root-mean-square error in a change was 9%.", "g_per_cm3": 5.7}, "resistivity": {"method": "Calculated by the Kubo–Greenwood formula, in r²SCAN without spin, by our plane-wave PAW DFT code, at 500 eV on a shifted 3×3×3 mesh. The formula's delta function is broadened to a half-width of 0.1 eV at 1/e of its height. The conductivity is averaged over the axes. The structure is VASP's relaxed one, with no thermal motion, so the temperature enters only by the Fermi function. Spin–orbit coupling, localisation beyond the cell, and a real sample's impurities, voids and surfaces are left out.", "known_error": "It narrowly missed our bar on 93 measured amorphous metals with under 40% of Mn, Fe and Co. It was about 10% low on average, and the root-mean-square error of the logarithm was 26% (32% among films), against 53% for one constant. By a split made afterwards, the 71 that are based on transition metals give 21% against 28%, with 83% of clearly different pairs in the right order, where our bar is 85%. All ten that measure over 300 µΩ cm came out at 0.4 to 0.7 of that. Only one of the 93 held nitrogen, and none was a boride or phosphide of an early transition metal.", "cautions": ["Some of these results are doubtful; see the notes after them."], "at_300_k_microohm_cm": 199.0, "at_other_broadenings_microohm_cm": {"0.05 eV": 204.0, "0.2 eV": 193.0, "0.4 eV": 185.0}, "notes_on_the_results": {"cautions": ["In this cell, the program found no broadening at which the conductivity is level at 300 K.", "Among the checked alloys that were calculated at 100 to 200 µΩ cm, one constant did as well as this method (22%), so a small difference from another such alloy may not be real."]}}, "density_of_states": {"method": "Our sums over the same levels, in r²SCAN without spin, by our plane-wave PAW DFT code, each broadened by exp(−x²/s²) with s = 0.15 eV, and counting both spins.", "known_error": "It wasn't checked against measurements. A measured Sommerfeld coefficient is larger than the bare one, by the electrons' coupling to vibrations and spins.", "at_the_fermi_level_per_ev_and_atom": 0.83}, "run_times": ["r²SCAN ground state and Kubo–Greenwood sums in our DFT code (100 atoms): 224 s on 16 vCPUs (AMD EPYC)."]}